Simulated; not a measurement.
{"formula": "Na3La2NpTe6", "space_group": "C2/m", "property": "effective masses", "method": {"name": "r²SCAN+rVV10 without spin–orbit coupling or phonons, as the bare bands' conductivity masses, averaged over each edge's carriers at 300 K", "program": "The DFT code and BoltzTraP2 26.3.1"}, "notes": ["A carrier's mass is the harmonic mean over directions.", "The distance to the next band is the least at one k-point, among the states within 0.1 eV of the edge.", "The moments are held in their order, which a real crystal may have lost at 300 K. Another order, even of nearly the same energy, can halve or double a heavy mass.", "In reality an actinide's 5f bands are much changed by spin–orbit coupling and by correlation, which are left out, so the figures for any edge that is made of them are only a rough guide.", "The remaining notes are on the crystal's structure and ground state.", "A partly filled 5f shell has several states in r²SCAN, and a calculation can end in one that is up to 0.1 eV per atom above the lowest, with another gap and another ranking of the magnetic orders.", "The ground state's moments on neptunium are the spins alone, without the orbital moments that spin–orbit coupling brings. The real moments on neptunium, and their order, may be quite different, or they may vanish.", "With moments on an open 5f shell, the gap in r²SCAN+rVV10 was typically one to two thirds of HSE06's in our tests, both without spin–orbit coupling, which may narrow them.", "With spin–orbit coupling a gap in r²SCAN+rVV10 is usually too narrow, so it needn't be nearer the real one than the gap without.", "r²SCAN+rVV10 can choose the wrong magnetic order, or give one to a crystal that really has none."], "caution": "Some of these results are doubtful; see the notes after them.", "values": {"electron_mass_mₑ": 0.56, "electron_masses_by_direction_mₑ": {"along b": 0.53, "at 18° from a": 0.55, "at 18° from the normal to the ab plane": 0.61}, "electron_density_of_states_mass_mₑ": 1.2, "effective_density_of_conduction_states_at_300_K_per_cm3": 3.5e+19, "distance_to_the_next_conduction_band_of_its_spin_eV": 0.0, "hole_mass_mₑ": 3.3, "hole_masses_by_direction_mₑ": {"at 13° from a": 1.5, "at 13° from the normal to the ab plane": 4.5, "along b": 27}, "hole_density_of_states_mass_mₑ": 3.0, "effective_density_of_valence_states_at_300_K_per_cm3": 1.3e+20, "distance_to_the_next_valence_band_of_its_spin_eV": 0.02}, "structure": {"cell": {"a": 7.937, "b": 13.767, "c": 7.856, "beta": 109.73}, "sites": [["Na", "2a", 0, 0, 0], ["Na", "4g", 0, 0.3321, 0], ["La", "4h", 0, 0.1666, 0.5], ["Np", "2d", 0, 0.5, 0.5], ["Te", "4i", 0.2533, 0, 0.7442], ["Te", "8j", 0.2454, 0.3355, 0.7446]], "relaxed_in": "r²SCAN+rVV10", "starting_structure": "a calculated one from the Alexandria database"}, "ground_state": {"method": "r²SCAN+rVV10", "program": "dft", "energy_above_hull_meV_per_atom": 0, "magnetic_order": "antiferromagnetic", "kind_of_order_is_decided_in_this_method": false}, "notes_on_the_results": {"notes": ["The magnetic cell is twice as large as the crystal's primitive cell. That folds the bands, so the next band can be the same one, brought from another wavevector.", "The remaining notes are on the crystal's structure and ground state.", "The magnetic order is undecided, since the lowest states are too close to rank with confidence.", "The gap depends on the order: in r²SCAN+rVV10 and on the same k-points, another state, with a net moment of 4.0 μB per formula unit, has a gap that is 0.17 eV narrower.", "The ground state's band edges weren't searched for again with spin–orbit coupling, so its gap with that may be too wide."], "on_the_method": {"known_error": "We have no test on magnets or on bands as narrow as its holes', whose masses depend strongly on the functional, and whose real carriers often hop as small polarons."}}, "run_times": {"this_property": ["r²SCAN+rVV10 single point with band energies, 6 runs (24 atoms, 48 k-points, spin-polarised): from 11 min to 18 min (both of those: bands at 320 k-points) on 16 vCPUs (Intel Xeon), summing to 83 min.", "BoltzTraP2, band interpolation and Boltzmann transport (24 atoms, 20 bands, 751 irreducible k-points): 19 s on 4 vCPUs (AMD EPYC).", "Together these used 22 vCPU-hours."]}}